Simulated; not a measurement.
{"formula": "YFeRh4Ga2", "space_group": "P4/mmm", "property": "relaxed structure and formation energy", "method": {"name": "r²SCAN", "program": "dft", "known_error": "On magnetic metals in our tests, it missed measured formation enthalpies by 0.08 eV per atom and volumes by 2% on average. Its competing phases and elements may have used any of our builds. Put on one zero, their energies agreed within 0.13 meV per atom in nine of ten, but about one magnetic run in fifty ended in another state."}, "notes": ["A learned potential took the relaxation's first steps, and DFT finished it. No distortion of lower symmetry was looked for, except any that an order of spins or orbitals brings, so the crystal may be unstable against one.", "The hull is built from a list of measured and predicted phases of these elements, in the same method. Most of those were relaxed by a learned potential and then loosely by DFT, which in a few left the potential's cell as it was.", "In our tests the cohesive energies of 22 transition metals missed by 0.4 eV per atom on average, and a compound carries its elements' errors in proportion.", "The states at the Fermi level are averaged over about 0.1 eV.", "A label such as Ga1 counts that element's sites, in the structure's order.", "Our list of phases has no other structure of this formula, so none was compared.", "r²SCAN puts the magnetic metals Cr, Fe and Co too low in energy beside many of their compounds, so one that has been made can seem unstable, most of all where that element is among its competing phases. In our tests, the formation energies of CoSb, Co₂P, Zr₂Co, HfCo₂, FeGe, FeSi and Cr₃Si lay about 0.1 to 0.2 eV per atom above measured ones, but those of Pt's alloys with Cr or Fe (CrPt₃, FePt, FePt₃ and Fe₃Pt) lay about as far below.", "r²SCAN can give a metal moments that are too large, or that the real one lacks, and can choose the wrong order."], "caution": "Some of these results are doubtful; see the notes after them.", "structure": {"cell": {"a": 4.295, "c": 6.468}, "sites": [["Y", "1a", 0, 0, 0], ["Fe", "1d", 0.5, 0.5, 0.5], ["Rh", "4i", 0, 0.5, 0.2749], ["Ga", "1b", 0, 0, 0.5], ["Ga", "1c", 0.5, 0.5, 0]], "relaxed_in": "r²SCAN", "before_relaxation": {"source": "a calculated one from the Open Quantum Materials Database", "space_group": "P4/mmm", "cell": {"a": 4.351, "c": 6.456}, "sites": [["Y", "1a", 0, 0, 0], ["Fe", "1d", 0.5, 0.5, 0.5], ["Rh", "4i", 0, 0.5, 0.2746], ["Ga", "1b", 0, 0, 0.5], ["Ga", "1c", 0.5, 0.5, 0]]}}, "values": {"formation_energy_eV_per_atom": -0.686, "energy_above_hull_meV_per_atom": 35, "cohesive_energy_eV_per_atom": 5.21, "band_gap_eV": 0.0, "states_at_fermi_level_per_eV_per_atom": 0.36, "unenhanced_sommerfeld_coefficient_mJ_per_K2_per_mol_of_atoms": 0.86, "density_g_per_cm3": 9.69, "volume_Å3_per_atom": 14.91, "magnetic_order": "ferromagnetic", "kind_of_order_is_decided_in_this_method": false, "net_moment_μB_per_formula_unit": 4.47, "dimensions_of_bonding": 3, "is_polar": false, "nearest_neighbours_Å": {"Fe–Rh": 2.59, "Rh–Ga": 2.59, "Y–Rh": 2.79}, "neighbours": {"Y": "8 Rh at 2.79 Å and 4 Ga at 3.04 Å", "Fe": "8 Rh at 2.59 Å and 4 Ga at 3.04 Å", "Rh": "2 Fe at 2.59 Å, 4 Ga (2 at 2.59 and 2 at 2.79 Å), 2 Y at 2.79 Å and 5 Rh (1 at 2.91 and 4 at 3.04 Å)", "Ga1": "8 Rh at 2.59 Å and 4 Fe at 3.04 Å", "Ga2": "8 Rh at 2.79 Å and 4 Y at 3.04 Å"}, "lowest_mixture_of_other_formulas": [{"formula": "Rh2FeGa", "space_group": "Fm-3m", "share_of_atoms": 0.5, "formation_energy_eV_per_atom": -0.548, "structure_is_from": "the Materials Project"}, {"formula": "YRh2Ga", "space_group": "R-3m", "share_of_atoms": 0.5, "formation_energy_eV_per_atom": -0.894, "structure_is_from": "Alexandria"}], "energy_above_that_mixture_meV_per_atom": 35}, "notes_on_the_results": {"notes": ["The formation energy is relative to hcp Y (ferromagnetic in r²SCAN, unlike the real metal; the moments lower that metal by about 40 meV per Y atom), ferromagnetic bcc Fe, fcc Rh and α-Ga.", "The magnetic order is undecided, since the lowest states are too close to rank with confidence."]}, "run_times": {"relaxation_and_ground_state": ["The learned potential PET-OMat, first guess at the structure, which DFT may not use (8 atoms): 10 s on 4 vCPUs (AMD EPYC).", "r²SCAN single point, 12 runs: from 9 s (8 atoms, 72 k-points, spin-polarised) to 51 s (16 atoms, 196 k-points, spin-polarised, light settings) on 4 vCPUs, summing to 4.6 min.", "r²SCAN single point, 5 runs (spin-polarised): from 14 s (16 atoms, 192 k-points, light settings) to 61 s (32 atoms, 196 k-points) on 16 vCPUs (AMD EPYC), summing to 2.3 min.", "r²SCAN relaxation, 4 runs (spin-polarised): from 11 s (8 atoms, 288 k-points, 6 steps) to 40 s (32 atoms, 72 k-points, 5 steps) on 16 vCPUs (AMD EPYC), summing to 93 s.", "r²SCAN single point with band energies (8 atoms, 784 k-points, bands at 186 k-points, spin-polarised): 12 s on 16 vCPUs (AMD EPYC).", "Together these used 84 vCPU-minutes."]}}